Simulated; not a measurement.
{"material": "Ho on ZnS(110)", "family": "semiconductors under one contact", "design": {"semiconductor": "ZnS", "face": "(110)", "contact": "Ho"}, "name": "Ho on ZnS(110)", "semiconductor": "ZnS", "semiconductor_face": "(110)", "contact": "Ho", "contact_structure": "hcp", "contact_space_group": "P6_3/mmc", "spin": "none, so any magnetic order is left out", "terminating_element": null, "segregated_element": null, "method": "Periodic cells of alternating semiconductor and contact, each with two interfaces and its own orientation of the contact, which takes the strain. The learned potential PET-MAD chose each cell's endings and arrangement. Our DFT code then relaxed all but the semiconductor's middle in r²SCAN (PAW, 480 eV). A barrier joins r²SCAN's Fermi level to the bulk's HSE06 band edges through the electrostatic potential in that middle, with spin–orbit coupling in the valence edge. It and the interface energy are means of the cell's two interfaces. The interface energy is against the bulk semiconductor and the strained contact, whose strain energy is the learned potential's, at the chemical potentials given, which are in the middle of any range that is left free, and against the pure element for any added atoms. That with no reservoir has each cell at the potentials that favour it least, of those that the two crystals allow. A relaxation has settled once its forces are under 0.12 eV/Å and the next step promises under 0.03 eV, or once they are under 0.35 eV/Å and two steps have gained under 0.03 eV.", "check_against_measurements": {"summary": "The calculated electron barriers were compared with 84 published values, for cleanly laid metals and a few silicides on 16 semiconductors, and their difference between two semiconductors under one contact was 0.42 eV off (root mean square), or 0.38 eV without two partly finished cases. Diamond, SiC, GaN and ZnO were then set aside, as their barriers had been 0.6 to 1.2 eV off in separate checks of changing the contact, and on the other eleven it was 0.30 eV off, against 0.58 eV for predicting none, with barriers that were 0.16 eV too low on average, and nearly 0.4 eV on ZnS, ZnTe and CdTe. The difference between two contacts on one III–V crystal was worse than predicting none, and so was that between two nitrides or other such compounds on Si or Ge. On Ge, counting a later comparison, six of the seven contacts that were calculated under 0.35 eV measure 0.49 to 0.60. The ordered alloys, InAs, GaSb, AlSb, AlP, BP, BAs, BeTe, CdSe, the polar faces of CdS, compound contacts on any of these but Si and Ge, hole barriers, interface energies and the effect of changing the face are unchecked.", "properties": {"electron barrier": {"bar": "missed, with an error in a change of 0.42 eV, against a bar of 0.40 and 1.50 for predicting no change, once two partly finished cases are counted", "least_change_taken_as_resolved": "0.45 eV"}}, "failed": {"a barrier's change between two contacts on one III–V crystal": "an error in a change of 0.22 eV, against a bar of 0.40 and 0.17 for predicting no change", "a barrier's change between two nitrides or other such compounds on Si or Ge": "an error in a change of 0.36 eV, against a bar of 0.40 and 0.26 for predicting no change"}}, "known_limit": "Where our DFT code holds a lanthanide's 4f shell in the core, it uses pslibrary's PAW files with an added f projector. That projector was set by agreement with VASP, so a repeat in VASP isn't wholly independent.", "notes": ["the 4f electrons of Ho are held in the core, as for a trivalent atom", "every interface is clean and at 0 K; the search lets the outer 3 to 4 Å of each crystal mix, which for a reactive metal can take up most or all of the contact, as that may be only 11 Å thick", "the search is short and can miss the lowest arrangement, and the barriers have no image lowering or band bending", "the k-mesh is shifted to leave out the zone's centre, so states at a band's very edge aren't sampled; a negative barrier means that the Fermi level lies in the band, and its size is rough", "VASP supplied the band edges' small steps from the k-mesh to the true extrema, and the spin–orbit shift", "the learned potential was given Y in place of Ho"], "caution": "Some of these results are doubtful; see the notes after them.", "electron_barrier_eV": 0.79, "hole_barrier_eV": 2.57, "hse06_band_gap_eV": 3.36, "interface_energy_J_per_m2": -4.7, "interface_energy_with_no_reservoir_J_per_m2": -3.55, "values_are": "means over the cells", "cells_without_a_result": 0, "barrier_standard_error_eV": 0.16, "barrier_standard_error_is": "from the difference between a cell's two interfaces", "chemical_potentials_against_the_elements_eV": {"Zn": -0.98, "S": -0.98, "Ho": 0.0}, "cells": [{"contact_face": "(10-10)", "contact_strains_percent": [5.6, -3.1], "area_angstrom2": 41.1, "formula": "Ho18S28Zn22", "electron_barrier_eV": 0.79, "hole_barrier_eV": 2.57, "interface_energy_J_per_m2": -4.7, "rough_electron_barriers_at_the_semiconductors_upper_and_lower_faces_from_the_field_in_its_middle_eV": [0.62, 0.95], "k_mesh": [4, 4, 1], "largest_force_eV_per_angstrom": 0.085, "relaxation_settled": true, "thickest_mixed_layer_angstrom": 6.4, "contact_atoms": 18, "contact_atoms_over_3.6_angstrom_from_the_semiconductors": 0, "structure_from_the_learned_potential": {"lattice_angstrom": [[3.81, 5.388, 0.0], [-3.81, 5.388, 0.0], [1.948, -2.613, 37.099]], "species": ["Ho", "Ho", "S", "S", "Zn", "S", "Ho", "Ho", "S", "S", "Ho", "Zn", "Zn", "S", "S", "S", "S", "Zn", "Zn", "S", "S", "Zn", "Zn", "S", "S", "Zn", "Zn", "S", "S", "Zn", "Zn", "S", "S", "Zn", "Zn", "S", "S", "Zn", "Zn", "S", "S", "Zn", "Zn", "Zn", "S", "S", "Zn", "S", "S", "Ho", "Ho", "S", "S", "Ho", "S", "Ho", "Ho", "Zn", "Ho", "Zn", "Ho", "Zn", "Ho", "Ho", "Ho", "Ho", "Ho", "Ho"], "cartesian_positions_angstrom": [[0.067, 1.78, -15.515], [0.061, 7.025, -15.536], [-1.853, 7.113, -13.602], [1.958, 7.098, -13.596], [0.061, 4.404, -12.013], [0.107, 9.794, -11.811], [0.021, 7.179, -11.654], [0.053, 1.633, -11.65], [1.936, 7.134, -9.794], [-1.871, 7.058, -9.727], [-1.892, 4.4, -9.506], [1.9, 5.79, -7.964], [-1.899, 8.126, -7.621], [0.111, 4.27, -7.704], [-0.111, 9.665, -7.716], [-1.904, 6.777, -5.744], [1.907, 6.773, -5.781], [-3.802, 5.434, -5.643], [-0.004, 5.437, -5.638], [0.0, 9.429, -3.81], [0.0, 4.041, -3.81], [1.905, 2.694, -3.81], [1.905, 8.082, -3.81], [-1.905, 6.735, -1.905], [1.905, 6.735, -1.905], [0.0, 0.0, -1.905], [0.0, 5.388, -1.905], [0.0, 9.429, 0.0], [0.0, 4.041, 0.0], [-1.905, 8.082, 0.0], [-1.905, 2.694, 0.0], [-1.905, 6.735, 1.905], [1.905, 6.735, 1.905], [-3.81, 5.388, 1.905], [0.0, 5.388, 1.905], [0.0, 9.429, 3.81], [0.0, 4.041, 3.81], [1.905, 2.694, 3.81], [-1.905, 2.694, 3.81], [-1.916, 6.724, 5.731], [1.916, 6.708, 5.674], [-3.805, 5.371, 5.722], [-0.004, 5.394, 5.712], [-1.874, 2.766, 7.437], [0.018, 4.097, 7.673], [-0.015, 9.428, 7.678], [-1.948, 8.014, 7.644], [1.969, 6.873, 9.418], [-1.94, 6.956, 9.745], [0.072, 5.18, 10.194], [0.113, 8.682, 10.26], [-1.648, 4.137, 11.956], [2.209, 4.378, 11.991], [-0.796, 1.564, 11.909], [0.283, 6.918, 12.452], [0.245, 9.06, 14.061], [0.267, 4.684, 13.966], [1.256, 1.66, 14.181], [2.909, 7.128, 16.099], [4.035, 2.02, 16.928], [-1.821, 5.439, 16.446], [1.894, 3.294, 16.193], [2.063, 7.251, 19.721], [1.966, 1.732, 19.544], [3.735, 4.4, 18.539], [0.351, 4.541, 18.437], [0.245, 7.189, 23.116], [0.022, 1.798, 23.118]]}, "structure_relaxed_in_r2scan": {"lattice_angstrom": [[3.81, 5.388, 0.0], [-3.81, 5.388, 0.0], [1.933, -2.539, 36.762]], "species": ["Ho", "Ho", "S", "S", "Zn", "S", "Ho", "Ho", "S", "S", "Ho", "Zn", "Zn", "S", "S", "S", "S", "Zn", "Zn", "S", "S", "Zn", "Zn", "S", "S", "Zn", "Zn", "S", "S", "Zn", "Zn", "S", "S", "Zn", "Zn", "S", "S", "Zn", "Zn", "S", "S", "Zn", "Zn", "Zn", "S", "S", "Zn", "S", "S", "Ho", "Ho", "S", "S", "Ho", "S", "Ho", "Ho", "Zn", "Ho", "Zn", "Ho", "Zn", "Ho", "Ho", "Ho", "Ho", "Ho", "Ho"], "cartesian_positions_angstrom": [[0.103, 1.875, -15.444], [0.096, 6.975, -15.423], [-1.841, 7.12, -13.547], [2.004, 7.112, -13.545], [0.07, 4.413, -11.972], [0.063, 9.801, -11.752], [0.04, 7.198, -11.667], [0.078, 1.629, -11.643], [1.939, 7.13, -9.798], [-1.855, 7.05, -9.717], [-1.909, 4.397, -9.509], [1.884, 5.783, -8.005], [-1.911, 8.117, -7.652], [0.102, 4.273, -7.704], [-0.127, 9.674, -7.71], [-1.91, 6.785, -5.74], [1.9, 6.767, -5.762], [-3.808, 5.43, -5.658], [-0.012, 5.432, -5.654], [0.0, 9.429, -3.81], [0.0, 4.041, -3.81], [1.905, 2.694, -3.81], [1.905, 8.082, -3.81], [-1.905, 6.735, -1.905], [1.905, 6.735, -1.905], [0.0, 0.0, -1.905], [0.0, 5.388, -1.905], [0.0, 9.429, 0.0], [0.0, 4.041, 0.0], [-1.905, 8.082, 0.0], [-1.905, 2.694, 0.0], [-1.905, 6.735, 1.905], [1.905, 6.735, 1.905], [-3.81, 5.388, 1.905], [0.0, 5.388, 1.905], [0.0, 9.429, 3.81], [0.0, 4.041, 3.81], [1.905, 2.694, 3.81], [-1.905, 2.694, 3.81], [-1.906, 6.723, 5.729], [1.923, 6.716, 5.688], [-3.798, 5.366, 5.744], [0.007, 5.384, 5.739], [-1.859, 2.741, 7.501], [0.03, 4.092, 7.686], [0.004, 9.421, 7.681], [-1.923, 8.01, 7.661], [1.988, 6.886, 9.474], [-1.912, 6.967, 9.738], [0.075, 5.193, 10.215], [0.11, 8.688, 10.289], [-1.657, 4.152, 11.945], [2.208, 4.4, 12.0], [-0.856, 1.576, 12.016], [0.226, 6.909, 12.446], [0.249, 9.02, 14.071], [0.271, 4.659, 13.972], [1.312, 1.616, 14.229], [2.981, 7.096, 16.072], [3.99, 1.94, 16.652], [-1.768, 5.105, 16.433], [1.803, 3.328, 16.191], [2.053, 7.35, 19.619], [1.781, 1.808, 19.152], [3.643, 4.366, 18.358], [0.422, 4.737, 18.392], [0.308, 7.273, 22.731], [-0.021, 1.878, 22.868]]}}], "notes_on_the_results": {"notes": ["in cell 1 the two interfaces together are rich in the semiconductor's anions, as the search could choose among a face's endings and add atoms; a real contact with fewer to draw on could have another barrier", "in cell 1 none of the contact's atoms is clear of the semiconductor's, so the Fermi level is the reacted layer's, which needn't be a metal", "in its cell the two crystals have mixed, so the interface isn't abrupt: the barrier there is that of the mixed layer found, and not of the contact's own crystal and face, and the interface energy includes the heat of that reaction, as far as this thin cell and short search let it go", "the search could add or remove atoms at the chemical potentials given, as if from a reservoir, and the interface energy includes what that gained; had the two crystals been their only source, with pure elements left over, the same cells would give −3.55 J/m², or less if those elements reacted in turn", "the calculated gap is 0.2 to 0.4 eV narrower than the measured one"]}, "run_times": ["structure search with the learned potential PET-MAD, 4 runs (68 to 200 atoms): 293 to 877 s each on 16 vCPUs (AMD EPYC).", "r²SCAN relaxation in our DFT code (68 atoms): 74 s on 16 vCPUs (AMD EPYC).", "r²SCAN single point in our DFT code (68 atoms): 228 s on 16 vCPUs (AMD EPYC)."]}